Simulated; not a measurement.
{"formula": "PdCuAuGa", "space_group": "Pmmm", "property": "electric field gradients and quadrupole couplings", "method": {"name": "r²SCAN", "program": "our DFT code", "known_error": "These runs use's own PAW data, which differ from the ground state's."}, "notes": ["The gradients are for atoms at rest. Vzz is the tensor's principal value of largest size. A coupling is the size of eQVzz/h, for the isotope's tabulated quadrupole moment Q (Stone, IAEA, INDC(NDS)-0833, 2021).", "Spin–orbit coupling is left out, which can move the gradients at and beside Au. In our tests it moved some heavy elements' by next to nothing, and Bi's in Bi₂Se₃ by over half."], "caution": "Some of these results are doubtful; see the notes after them.", "values": {"sites": {"Pd": {"Vzz_1e21_V_per_m2": -7.12, "asymmetry": 0.37, "isotope": "105Pd", "quadrupole_coupling_size_MHz": 114, "highest_NQR_line_MHz": 33.2}, "Cu": {"Vzz_1e21_V_per_m2": -3.26, "asymmetry": 0.15, "isotope": "63Cu", "quadrupole_coupling_size_MHz": 17.3, "highest_NQR_line_MHz": 8.7}, "Au": {"Vzz_1e21_V_per_m2": -14.6, "asymmetry": 0.68, "Vzz_axis": "along b", "isotope": "197Au", "quadrupole_coupling_size_MHz": 193, "highest_NQR_line_MHz": 104}, "Ga": {"Vzz_1e21_V_per_m2": 1.63, "asymmetry": 0.32, "isotope": "69Ga", "quadrupole_coupling_size_MHz": 6.73, "highest_NQR_line_MHz": 3.42}}}, "structure": {"cell": {"a": 3.638, "b": 3.912, "c": 4.092}, "sites": [["Pd", "1a", 0, 0, 0], ["Cu", "1d", 0.5, 0, 0.5], ["Au", "1g", 0, 0.5, 0.5], ["Ga", "1f", 0.5, 0.5, 0]], "relaxed_in": "r²SCAN", "starting_structure": "a calculated one from the Alexandria database"}, "ground_state": {"method": "r²SCAN", "program": "our DFT code", "energy_above_hull_meV_per_atom": 69, "magnetic_order": "none"}, "notes_on_the_results": {"notes": ["By Löwdin's projections in our DFT code, Au's d orbitals hold 9.64 electrons, and dxy + dx²−y² − (dxz + dyz)/2 − dz² is −0.04, with z along the axis of Vzz. These counts move charge from anions to cations, so they compare only between sites with like neighbours, and to about 0.03 electron. A positive imbalance makes Vzz more positive, but uneven p orbitals, which aren't counted, often outweigh it.", "The gradient at Pd is what is left of large parts that cancel. In our repeats of gradients over 0.3 × 10²¹ V/m² that passed our other checks, our DFT code's and VASP's sizes differed by over a quarter at 3 of 36 sites of Pd.", "The gradient at Au is less sure than the known error says. Those of linear gold(I) were 11 to 38% too small, and those of square-planar gold(III) up to 1.9 mm/s off, most of all where the measured one is near zero.", "At Pd, Cu and Ga, a coarser mesh of k-points may change the gradient by up to a quarter, or by 0.04 × 10²¹ V/m² where it is small."]}, "run_times": {"this_property": ["Our DFT code, r²SCAN single point with electric field gradients (4 atoms, 16,720 k-points): 86 s on 4 vCPUs (Intel Xeon).", "Our DFT code, r²SCAN single point with electric field gradients on a coarser k-mesh as a check (4 atoms, 6,720 k-points): 54 s on 4 vCPUs (Intel Xeon).", "Our DFT code, r²SCAN single point (4 atoms, 3,432 k-points): 31 s on 4 vCPUs (AMD EPYC).", "Together these used 11 vCPU-minutes."]}}